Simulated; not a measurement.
{"formula": "Zr4AgIn3", "space_group": "I4/mmm", "property": "electric field gradients and quadrupole couplings", "method": {"name": "r²SCAN", "program": "dft", "known_error": "In our tests on 74 crystals, 83 quadrupole couplings of various elements lay typically 10% from the measured ones, and within 25% four times in five, though small ones can be far off."}, "notes": ["The gradients are for atoms at rest. Vzz is the tensor's principal value of largest size. A coupling is the size of eQVzz/h, for the isotope's tabulated quadrupole moment Q (Stone, IAEA, INDC(NDS)-0833, 2021). A site's number counts its element's sites in the structure's order.", "Spin–orbit coupling is left out, which can move the gradients at and beside In. In our tests it moved some heavy elements' by next to nothing, and Bi's in Bi₂Se₃ by over half."], "caution": "Some of these results are doubtful; see the notes after them.", "values": {"sites": {"Zr": {"Vzz_1e21_V_per_m2": 4.45, "asymmetry": 0.26, "isotope": "91Zr", "quadrupole_coupling_size_MHz": 18.9, "highest_NQR_line_MHz": 5.61}, "Ag": {"Vzz_1e21_V_per_m2": -6.25, "asymmetry": 0.0}, "In1": {"Vzz_1e21_V_per_m2": -11.6, "asymmetry": 0.0, "Vzz_axis": "along c", "isotope": "115In", "quadrupole_coupling_size_MHz": 216, "highest_NQR_line_MHz": 35.9}, "In2": {"Vzz_1e21_V_per_m2": -14.1, "asymmetry": 0.0, "Vzz_axis": "along c", "isotope": "115In", "quadrupole_coupling_size_MHz": 264, "highest_NQR_line_MHz": 44.0}}}, "structure": {"cell": {"a": 4.433, "c": 17.408}, "sites": [["Zr", "8g", 0, 0.5, 0.1232], ["Ag", "2a", 0, 0, 0], ["In", "2b", 0, 0, 0.5], ["In", "4e", 0, 0, 0.2497]], "relaxed_in": "r²SCAN", "starting_structure": "a calculated one from the Alexandria database"}, "ground_state": {"method": "r²SCAN", "program": "dft", "energy_above_hull_meV_per_atom": 25, "magnetic_order": "none"}, "notes_on_the_results": {"notes": ["By Löwdin's projections, In1's p orbital along the axis of Vzz holds 0.93 electrons, and the two across it 0.88 each on average; In2's p orbital along the axis of Vzz holds 0.97 electrons, and the two across it 0.73 each on average. These counts move charge from anions to cations, so they compare only between sites with like neighbours, and to about 0.03 electron. In our tests such counts followed large changes of a gradient, but not always those of about 10%.", "At Zr and Ag, a coarser mesh of k-points may change the gradient by up to a quarter, or by 0.04 × 10²¹ V/m² where it is small."]}, "run_times": {"this_property": ["r²SCAN single point with electric field gradients (8 atoms, 2,352 k-points): 11 s on 16 vCPUs (AMD EPYC).", "r²SCAN single point with electric field gradients (8 atoms, 1,125 k-points): 24 s on 4 vCPUs (AMD EPYC).", "r²SCAN single point (8 atoms, 512 k-points): 18 s on 4 vCPUs (AMD EPYC).", "Together these used 5.7 vCPU-minutes."]}}